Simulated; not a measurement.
{"formula": "(H3S)(BF4)", "space_group": "P-1", "property": "relaxed structure and formation energy", "method": {"name": "r²SCAN+rVV10", "program": "dft", "known_error": "On molecular and organic crystals with hydrogen in our tests, none with a Hubbard U, it put 14 formation energies 0.1 eV per atom below their measured enthalpies, and made volumes 5% too small, on average. Its competing phases and elements may have used any of our builds. Put on one zero, their energies agreed within 0.13 meV per atom in nine of ten, but about one magnetic run in fifty ended in another state."}, "notes": ["The hull is built from a list of measured and predicted phases of these elements, in the same method. Most of those were relaxed by a learned potential and then loosely by DFT, which in a few left the potential's cell as it was.", "The formation energy leaves out zero-point energy, which matters with so much hydrogen.", "The cohesive energy is relative to free atoms, and not to free molecules.", "A label such as H1 counts that element's sites, in the structure's order.", "In a crystal of molecules, the gap in r²SCAN+rVV10 was typically 35 to 45% narrower than by G₀W₀ in our tests."], "structure": {"cell": {"a": 4.279, "b": 6.767, "c": 6.771, "alpha": 81.46, "beta": 83.48, "gamma": 84.69}, "sites": [["B", "2i", 0.0315, 0.2596, 0.2861], ["H", "2i", 0.15, 0.2079, 0.9074], ["H", "2i", 0.33, 0.1695, 0.623], ["H", "2i", 0.378, 0.4247, 0.7304], ["S", "2i", 0.429, 0.2247, 0.7909], ["F", "2i", 0.1078, 0.843, 0.8435], ["F", "2i", 0.1992, 0.4117, 0.1728], ["F", "2i", 0.2032, 0.657, 0.5812], ["F", "2i", 0.2354, 0.1226, 0.3967]], "relaxed_in": "r²SCAN+rVV10", "before_relaxation": {"source": "a guess, made by putting other elements into another crystal's structure, and relaxing or resizing it with learned potentials", "space_group": "P1", "cell": {"a": 4.867, "b": 6.59, "c": 6.854, "alpha": 82.59, "beta": 78.48, "gamma": 87.86}, "sites": [["B", "1a", 0, 0, 0], ["B", "1a", 0.0034, 0.5829, 0.5825], ["H", "1a", 0.1941, 0.5076, 0.2146], ["H", "1a", 0.3003, 0.4964, 0.9164], ["H", "1a", 0.47, 0.7053, 0.0414], ["H", "1a", 0.5212, 0.8923, 0.5276], ["H", "1a", 0.7028, 0.0859, 0.6649], ["H", "1a", 0.8126, 0.086, 0.3632], ["S", "1a", 0.4333, 0.5014, 0.0735], ["S", "1a", 0.5733, 0.0943, 0.5044], ["F", "1a", 0.0728, 0.1331, 0.1278], ["F", "1a", 0.152, 0.4663, 0.7149], ["F", "1a", 0.174, 0.7379, 0.4669], ["F", "1a", 0.2435, 0.929, 0.8829], ["F", "1a", 0.7618, 0.6663, 0.6903], ["F", "1a", 0.8319, 0.109, 0.8767], ["F", "1a", 0.85, 0.8367, 0.1185], ["F", "1a", 0.9287, 0.4533, 0.4527]]}}, "values": {"formation_energy_eV_per_atom": -1.82, "energy_above_hull_meV_per_atom": 0, "cohesive_energy_eV_per_atom": 4.03, "band_gap_eV": 7.58, "gap_is_direct": false, "least_direct_gap_eV": 7.65, "density_g_per_cm3": 2.11, "volume_Å3_per_atom": 10.67, "magnetic_order": "none", "dimensions_of_bonding": 0, "is_polar": false, "nearest_neighbours_Å": {"H–S": 1.36, "B–F": 1.39}, "neighbours": {"B": "4 F (1 at 1.39, 1 at 1.40 and 2 at 1.41 Å)", "H1 and H3": "1 S at 1.36 Å, facing 1 F at 1.88 to 1.91 Å (S–H···F 154 to 156°)", "H2": "1 S at 1.37 Å, facing 1 F at 1.71 Å (S–H···F 173°)", "S": "3 H (2 at 1.36 and 1 at 1.37 Å)", "F1, F2, F3 and F4": "1 B at 1.39 to 1.41 Å"}, "lowest_mixture_of_other_formulas": [{"formula": "BF3", "space_group": "P2_1/c", "share_of_atoms": 0.444, "formation_energy_eV_per_atom": -3.015, "structure_is_from": "the Materials Project"}, {"formula": "H2S", "space_group": "Pbcm", "share_of_atoms": 0.333, "formation_energy_eV_per_atom": -0.175, "structure_is_from": "the Materials Project"}, {"formula": "HF", "space_group": "Cmc2_1", "share_of_atoms": 0.222, "formation_energy_eV_per_atom": -1.678, "structure_is_from": "our own calculations"}], "energy_above_that_mixture_meV_per_atom": -49}, "notes_on_the_results": {"notes": ["DFT reaches this structure both by itself and after a learned potential has taken the relaxation's first steps. No distortion of lower symmetry was looked for, except any that an order of spins or orbitals brings, so the crystal may be unstable against one.", "The crystal's relaxation began in space group P1 with 18 atoms in the primitive cell, and ended within 0.03 Å of the higher symmetry of space group P-1.", "The strongest bonds, judged by their lengths, form separate BF₄ and H₃S groups, and the shortest contact between those is H–F at 1.71 Å. Between atoms other than H it is F–F at 2.84 Å.", "The formation energy is relative to α-rhombohedral B, H₂ molecules, orthorhombic S₈ and F₂ molecules.", "No other structure of this formula was found to lie lower.", "No moments survive from a start with parallel spins.", "The band gap is indirect, from a point near k = (0.06, 0.05, −0.34) to the zone-boundary point k = (0, 0.5, 0). The least direct gap lies at a point near k = (0, 0.08, −0.35). Here k is in the reciprocal axes of the conventional cell."]}, "run_times": {"relaxation_and_ground_state": ["The learned potential PET-MAD, first guess at the structure, which DFT may not use (18 atoms): 25 s on 4 vCPUs (AMD EPYC).", "r²SCAN+rVV10 single point, 2 runs (18 atoms, 45 k-points, spin-polarised): 14 to 17 s each on 16 vCPUs (Intel Xeon).", "r²SCAN+rVV10 relaxation, 4 runs (18 atoms): from 5 s (36 k-points, 2 steps) to 24 s (45 k-points, 11 steps) on 16 vCPUs (Intel Xeon), summing to 59 s.", "r²SCAN+rVV10 single point with band energies, 3 runs (18 atoms, 54 k-points): from 7 s (bands at 30 k-points) to 13 s (bands at 178 k-points) on 16 vCPUs (Intel Xeon), summing to 28 s.", "Together these used 33 vCPU-minutes."]}}